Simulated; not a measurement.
{"formula": "BaH2", "space_group": "Pnma", "property": "refractive index and optical absorption", "method": {"name": "r²SCAN by independent particles, moved to HSE06's gap, without excitons, local fields, phonons or spin–orbit coupling", "program": "dft", "known_error": "In our tests on 54 crystals with direct gaps over 1.2 eV, it missed the refractive index measured below the gap by 3% on average, while Abbe numbers were about a quarter too high, and absorption near the edge was often only half the measured."}, "notes": ["The onsets share the error of HSE06's gap. In our tests on 150 semiconductors to which it gave 1 to 4 eV, HSE06 missed the measured gap by 0.3 eV on average, and was up to about 1 eV too narrow in ionic ones.", "Coordinates of k are in the reciprocal axes of the conventional cell.", "The remaining notes are on the crystal's structure and ground state.", "The gap in r²SCAN is typically 20 to 30% too narrow, by our tests."], "caution": "The crystal's structure or ground state is in some doubt; see the notes after the results.", "values": {"refractive_index_at_long_wavelengths": 1.93, "electronic_permittivity": 3.73, "refractive_index_at_589_nm": 2.0, "refractive_index_at_589_nm_by_polarisation": {"along a": 2.0, "along b": 1.98, "along c": 2.02}, "birefringence_at_long_wavelengths": 0.03, "birefringence_at_589_nm": 0.041, "abbe_number": 19, "onset_of_direct_absorption_at_1_per_μm_eV": 4.43, "onset_above_band_gap_eV": 0.6, "onset_of_direct_absorption_at_10_per_μm_eV": 4.51, "direct_absorption_at_589_nm_per_μm": 0, "efficiency_of_an_ideal_solar_cell_0.5_μm_thick_by_direct_absorption_percent": 0.0}, "structure": {"cell": {"a": 6.806, "b": 4.147, "c": 7.867}, "sites": [["Ba", "4c", 0.2394, 0.25, 0.1136], ["H", "4c", 0.3545, 0.25, 0.4292], ["H", "4c", 0.4712, 0.25, 0.8197]], "relaxed_in": "r²SCAN", "starting_structure": "a measured one from the Crystallography Open Database"}, "ground_state": {"method": "r²SCAN", "program": "dft", "energy_above_hull_meV_per_atom": 0, "magnetic_order": "none"}, "notes_on_the_results": {"notes": ["Every transition is moved up by 0.60 eV, which makes the least direct gap 4.43 eV, as in HSE06. The band gap in HSE06 is 3.84 eV, and without phonons nothing is absorbed between the two.", "The transition across r²SCAN's least direct gap, at a point near k = (0.4, 0.33, 0), is weak: its Kane energy 2|p|²/m is 0.91 eV, as a mean over polarisations (1.6 along a, 1.1 along b and 0.00 along c). The first transition at that point whose mean Kane energy is 1 eV or more lies 0.29 eV higher. But absorption is strong just above that gap, so the transition across the least direct gap doesn't describe the edge.", "The polarisations' onsets lie close together: their spread, from where one reaches 1 per μm to where all do, is 0.01 eV.", "Up to 11 eV, the mean ε₂, smoothed, has peaks of 5.6 at 5.5 eV and 5.6 at 6.0 eV.", "The remaining notes are on the crystal's structure and ground state.", "Learned potentials relaxed some other structures of this formula and put them higher, and DFT didn't calculate them, so one may still be lower."]}, "run_times": {"this_property": ["HSE06 single point with band energies (12 atoms, 45 k-points, bands at 10 k-points): 13 s on 16 vCPUs (AMD EPYC).", "r²SCAN single point with independent-particle optics, 2 runs (12 atoms, 72 k-points): 9 s (1 k-point for the optics, 44 empty bands) and 2.9 min (65 empty bands) on 4 vCPUs (AMD EPYC).", "Together these used 16 vCPU-minutes."]}}